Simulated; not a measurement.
{"film": "amorphous In–Ga oxide (In:Ga = 1:2)", "defect": "one added H", "method": "Plane-wave PAW DFT in VASP 6.6.1, with the potentials In_d, Ga_d_GW, Zn, O and H, at 450 eV, in a periodic amorphous cell of about 72 metal atoms, made self-consistent at the one k-point (¼, ¼, ¼). Each run begins with a rough one in PBEsol, which in a charged cell gives a BRMIX warning, as it starts from neutral atoms. Every run is a single point at a structure that r²SCAN relaxed in our DFT code, in a cell that a learned potential had quenched. A defect's structure is a minimum from a search about one site. It needn't be the lowest there, nor its charge the stable one. The cell has one defect for about 100 O, and a uniform background cancels any charge. Its O are matched to the perfect film's by the least movement, which also names any vacant site, and a distance from the defect is from the nearest of that site and its H. r²SCAN and LAK are meta-GGAs, and HSE06 is a screened hybrid. A quadrupole coupling, as NMR sees it, is C_Q = eQV_zz/h, where V_zz is the largest principal value in size of the electric field gradient at the nucleus, with the atoms at rest and no spin. η is that tensor's asymmetry, from 0 to 1, and near 1 the sign of C_Q means little. Q is 2.85783 for ²H, −25.58 for ¹⁷O, 772 for ¹¹⁵In, 107 for ⁷¹Ga and 122 for ⁶⁷Zn, in mb (Pyykkö, Mol. Phys. 116, 1328, 2018), the last good to 8%. The cores are frozen, so their polarisation is left out. The atoms described are any H, any hydroxyl's O, the nearest metal to any H on metal and, where electrons are trapped, the nearby metal or pair of metals whose spheres gain most s electrons in r²SCAN. Beside an H, those must also match the metals that hold the electrons in our DFT code. If that leaves no O or no metal, the most changed one is added, which is that within 4 Å whose 1s level the defect moves most, up or down. In, Ga and Zn count as bonded to O within 2.65, 2.35 and 2.5 Å, and to H within 2.45, 2.2 and 2.25, and H to O within 1.3.", "film's_making": "The film is modelled by 8 cubic, periodic and stoichiometric cells of 180 atoms, with no surface and no hydrogen of their own. A learned potential cooled each from a melt, at 10 K/ps from 1,900 to 700 K, at no pressure. r²SCAN relaxed the cells to zero pressure, though a cube keeps a shear stress of about 1 GPa, and aged them: it put a vacancy (neutral, and +2) or a proton at each O, or a hydride beside each metal atom, relaxed, undid that and relaxed again, and kept any form that was over 0.04 eV lower with no O–O or metal–metal bond. A wider search can still find lower ones. A sputtered or ALD film isn't made so, and its structure may differ.", "known_errors": "Against PySCF's r²SCAN with all electrons in 11 small molecules, the gradients at In, Ga and Zn were on average 10 to 12% too small with the usual potentials, and 2 to 4% with semicore ones, which free the next s and p shells. With either they were about 4% too small at O, and 3% too large at H. In four cells of amorphous InGaZnO₄, semicore potentials raised In's by 10%, Ga's by 9% and Zn's by 4%. No value here is corrected for that. In five defects' cells with the usual potentials, a cutoff of 600 eV or four k-points moved an element's in r²SCAN by under 1% on average. No larger cell was tried, and no second code has repeated a film.", "lab_check": "Against seven measured couplings of Zn, Ga and O in crystalline oxides and hydroxides, r²SCAN's median miss was 20%, which misses our bar of 15%, LAK's 20% and HSE06's 18%. r²SCAN's were 20 to 26% too small at three Ga, 43% at the one Zn, and up to 17% too large at three O. With semicore potentials, which we tried afterwards, its median miss was 18%. We found none at In or H, or in a film.", "series": "Quadrupole couplings: added H atoms in amorphous In–Ga oxide (In:Ga = 1:2)", "cell": {"name": "cell 6, site 135", "atoms_with_no_defect": "In24 Ga48 O108", "side_Å": 13.07, "film's_density_g/cm³": 5.82}, "charge": "−1", "hydrogen_is": "a hydroxyl", "atoms_within_4_Å_of_the_defect_or_described_below,_by_their_numbers_in_this_cell,_xyz_in_Å": "H 180: 0.00 0.00 0.00; O 135: -0.69 -0.15 -0.71; O 105: 1.27 -0.29 0.85; Ga 69: 0.09 -1.43 -1.89; Ga 54: -2.21 0.91 -0.62; Ga 31: 0.41 -1.28 2.16; O 172: -1.89 1.70 0.98; O 108: -1.24 -2.07 1.49; O 123: -0.34 2.62 -1.14; O 151: 1.74 -0.76 -2.22; In 5: 1.71 2.27 -0.70; O 130: 0.12 -2.95 -0.83; O 98: -0.77 0.03 3.07; Ga 30: 3.08 -0.46 0.85; O 143: 1.00 2.94 1.18; O 158: -1.43 -1.12 -2.91; O 72: 3.42 1.23 0.09; O 113: -3.56 -0.41 -0.84; Ga 27: -1.70 -3.26 0.15; Ga 41: -1.67 1.85 2.82; In 16: -1.07 3.70 0.65; In 13: -2.49 -1.15 2.89; In 3: 2.40 -1.24 4.04", "about_this_form": ["Its H is bonded as at charge +1, and metals nearby trap the two further electrons. Except in Ga-rich films with no In, such forms nearly always lie over their site's form at +1 in HSE06, even with the Fermi level at the conduction edge."], "nuclei": [{"nucleus": "²H of atom 180", "is": "a hydroxyl's H", "neighbours_(and_how_many_O_each_metal_has)": "nearest O at 0.999 and 1.55 Å; its O has Ga at 1.86 Å (4 O), Ga at 1.90 Å (4 O)", "C_Q_MHz": {"r²SCAN": 0.192, "LAK": 0.189, "HSE06": 0.192}, "η": {"r²SCAN": 0.05, "LAK": 0.05, "HSE06": 0.05}}, {"nucleus": "¹⁷O of atom 135", "is": "a hydroxyl's O", "neighbours_(and_how_many_O_each_metal_has)": "Ga at 1.86 Å (4 O), Ga at 1.90 Å (4 O); H at 0.999 Å", "from_the_defect_Å": 1.0, "in_the_perfect_film": "Ga at 1.85 Å (4 O), Ga at 1.92 Å (4 O), Ga at 1.94 Å (5 O)", "moved_from_there_Å": 0.53, "in_the_perfect_film_in_r²SCAN": {"C_Q_MHz": 4.31, "η": 0.59}, "C_Q_MHz": {"r²SCAN": 6.47, "LAK": 6.25, "HSE06": 6.64}, "η": {"r²SCAN": 0.48, "LAK": 0.55, "HSE06": 0.46}}, {"nucleus": "⁷¹Ga of atom 31", "is": "a metal with a share of the trapped electrons", "neighbours": "O at 1.85, 1.96 and 1.98 Å; nearest metal In at 2.73 Å", "from_the_defect_Å": 2.54, "in_the_perfect_film": "O at 1.80, 1.85, 1.86 and 1.90 Å; nearest metal In at 2.97 Å", "moved_from_there_Å": 1.05, "s_electrons_gained_in_r²SCAN": 0.14, "in_the_perfect_film_in_r²SCAN": {"C_Q_MHz": 22.0, "η": 0.85}, "C_Q_MHz": {"r²SCAN": 23.5, "LAK": 24.5, "HSE06": 24.6}, "η": {"r²SCAN": 0.49, "LAK": 0.59, "HSE06": 0.52}}, {"nucleus": "¹¹⁵In of atom 3", "is": "a metal with a share of the trapped electrons", "neighbours": "O at 2.09, 2.17, 2.17, 2.23 and 2.35 Å; nearest metal Ga at 2.73 Å", "from_the_defect_Å": 4.86, "in_the_perfect_film": "O at 2.08, 2.09, 2.13, 2.16, 2.24 and 2.39 Å; nearest metal In at 3.09 Å", "moved_from_there_Å": 0.18, "s_electrons_gained_in_r²SCAN": 0.07, "in_the_perfect_film_in_r²SCAN": {"C_Q_MHz": 227, "η": 0.56}, "C_Q_MHz": {"r²SCAN": -99, "LAK": -116, "HSE06": -116}, "η": {"r²SCAN": 0.35, "LAK": 0.28, "HSE06": 0.32}}], "other_atoms_within_4_Å": {"columns": "the atom (and its neighbours), its distance from the defect in Å, C_Q in MHz in the perfect film in r²SCAN, the same here in r²SCAN, LAK and HSE06, and η here in r²SCAN", "rows": ["O 105 (Ga2, was InGa2) 1.55 4.99 4.26 3.96 4.39 0.69", "Ga 69 (4 O) 2.37 19.5 21.2 21.6 22.2 0.52", "Ga 54 (4 O, was 5 O) 2.47 -12.2 16.5 16.7 17.0 0.98", "O 172 (InGa2) 2.72 -5.41 -6.17 -5.92 -6.35 0.89", "O 108 (InGa2) 2.84 4.74 5.66 5.27 5.90 0.46", "O 123 (In2Ga, was In2Ga2) 2.88 -2.40 -4.03 -3.82 -4.15 0.97", "O 151 (In2Ga) 2.92 -4.05 -4.56 -4.33 -4.75 0.86", "In 5 (5 O) 2.93 336 357 354 375 0.26", "O 130 (Ga3) 3.06 -4.84 5.46 5.12 5.66 0.66", "O 98 (In2Ga2) 3.16 -1.79 2.44 2.25 2.53 0.54", "Ga 30 (4 O) 3.23 -16.4 -14.5 -14.6 -15.1 0.86", "O 143 (In3) 3.33 5.79 5.90 5.49 6.17 0.55", "O 158 (InGa2) 3.44 5.02 6.13 5.80 6.30 0.54", "O 72 (InGa2) 3.64 6.24 5.56 5.17 5.81 0.54", "O 113 (Ga3) 3.68 5.43 5.23 4.85 5.47 0.30", "Ga 27 (5 O) 3.68 16.0 -14.4 -14.7 -15.0 0.95", "Ga 41 (5 O) 3.76 12.6 -11.7 -11.9 -12.1 0.84", "In 16 (6 O) 3.91 -201 -161 -159 -167 0.37", "In 13 (5 O) 3.99 -299 -326 -323 -347 0.51"]}, "run_times": ["r²SCAN ground state, with core levels and field gradients, in VASP, 2 runs (180 to 181 atoms): 742 to 842 s each on 16 vCPUs (AMD EPYC, Intel Xeon).", "LAK ground state, with core levels and field gradients, in VASP (181 atoms): 1,119 s on 16 vCPUs (AMD EPYC).", "HSE06 ground state, with core levels and field gradients, in VASP (181 atoms): 3,450 s on 16 vCPUs (AMD EPYC)."]}